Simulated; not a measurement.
{"series": "Crystals of M(C7H9N)Cl3 (C7H9N is Cc1cncc(C)c1)", "what_changes": "the metal M, or the crystal's form", "about": "These values are gathered from the members' own records, and the series may have further members that aren't given here. A pair of members is compared in the methods that have both. The methods disagree on it if two put it in opposite orders, each by more than any stated margin, and it's otherwise too close to tell if one is within that margin. Signs are counted likewise. A percentage is null where the mean size is within the margin. Agreement between methods doesn't show that they're right.", "quantities": [{"quantity": "the static energy of sublimation, in kJ/mol", "methods_and_checks": ["Plane-wave PAW DFT in VASP 6.6.1, at 520 eV, without spin–orbit coupling. rev-vdW-DF2 relaxed the crystal, with its cell and in its starting symmetry unless a mode at Γ proved clearly unstable, and the free molecule. r²SCAN-D4, r²SCAN+rVV10 and, in all but the dearest crystals, PBE0-D4 are single points on those structures. The compound is taken to stay this crystal and to evaporate whole: melting, other crystal forms, the loss of a ligand and decomposition weren't calculated, so a value doesn't show that it can be sublimed. In a check against measurements, rev-vdW-DF2 met our marks for enthalpies and temperatures, but missed our mark for changes between like compounds. They're mostly halides, carbonyls, cyclopentadienyls and β-diketonates, with no amide or alkoxide. Some vibrations, single points and gases' shapes were redone after its first scores. On 69 measured crystals the enthalpy's mean error was 13% in rev-vdW-DF2, 13% in r²SCAN-D4, 19% in r²SCAN+rVV10 and 11% in PBE0-D4, with biases of +8%, +3%, +17% and +3%. Part of that is the measurements', as two of one compound differ by 13% on average, in the 39 that have several. In rev-vdW-DF2 the change between 92 like pairs was off by 14 kJ/mol (81% of its mean size), with the right sign in 40 of the 53 changes of 10 kJ/mol or more. On 29, the kelvins at which a measured pressure is reached were off by 8%, 12%, 8% and 12%, in that order of methods, and the pressures by a mean 1.0, 1.6, 1.0 and 1.7 powers of ten. For the 16 metal-organics, hypothetical packings included, log10 of the calculated pressure over the measured one averaged +1.2, +1.9, +0.1 and +2.4, and 9 M(acac)3's entropies of sublimation were 12 to 20% too high, which r²SCAN+rVV10's high enthalpies offset. Hypothetical packings were off by 24% in 25 enthalpies and 15% in 6 temperatures, in rev-vdW-DF2. The worst temperature, ZrBr4's, was off by -44%."], "members": [{"member": "Al(C7H9N)Cl3 in P-1, hypothetical, packed as its analogue in COD 7013238", "note": "Free Al(C7H9N)Cl3 has 1 mode under 15 cm⁻¹ in size. Unless it's only a group's turning, such a mode swings too far in the harmonic model, and each may overstate the pressure two to four times.", "rev-vdW-DF2": 124.6, "r²SCAN-D4": 115.6, "r²SCAN+rVV10": 125.4, "PBE0-D4": 118.5}, {"member": "Ga(C7H9N)Cl3 in P-1, COD 7013238", "note": "Free Ga(C7H9N)Cl3 has 1 mode under 15 cm⁻¹ in size. Unless it's only a group's turning, such a mode swings too far in the harmonic model, and each may overstate the pressure two to four times.", "rev-vdW-DF2": 123.7, "r²SCAN-D4": 118.6, "r²SCAN+rVV10": 126.9, "PBE0-D4": 123.9}], "agreement": {"margin": 2.0, "all methods": {"on_each_member's_sign": {"agree": 2, "disagree": 0}, "on_each_pair's_order": {"agree": 0, "disagree": 0, "too_close_to_tell": 1}}, "r²SCAN-D4 against rev-vdW-DF2": {"on_each_member's_sign": {"agree": 2, "disagree": 0}, "on_each_pair's_order": {"agree": 0, "disagree": 0, "too_close_to_tell": 1}, "mean_difference": -7.05, "mean_absolute_difference_as_percent_of_the_mean_size": 5.7, "mean_absolute_difference_in_changes_between_members_as_percent_of_their_mean_size": null}, "r²SCAN+rVV10 against rev-vdW-DF2": {"on_each_member's_sign": {"agree": 2, "disagree": 0}, "on_each_pair's_order": {"agree": 0, "disagree": 0, "too_close_to_tell": 1}, "mean_difference": 2.0, "mean_absolute_difference_as_percent_of_the_mean_size": 1.6, "mean_absolute_difference_in_changes_between_members_as_percent_of_their_mean_size": null}, "PBE0-D4 against rev-vdW-DF2": {"on_each_member's_sign": {"agree": 2, "disagree": 0}, "on_each_pair's_order": {"agree": 0, "disagree": 0, "too_close_to_tell": 1}, "mean_difference": -2.95, "mean_absolute_difference_as_percent_of_the_mean_size": 2.5, "mean_absolute_difference_in_changes_between_members_as_percent_of_their_mean_size": null}}}, {"quantity": "the temperature at which the crystal's vapour pressure is 133 Pa, in K", "methods_and_checks": ["Plane-wave PAW DFT in VASP 6.6.1, at 520 eV, without spin–orbit coupling. rev-vdW-DF2 relaxed the crystal, with its cell and in its starting symmetry unless a mode at Γ proved clearly unstable, and the free molecule. r²SCAN-D4, r²SCAN+rVV10 and, in all but the dearest crystals, PBE0-D4 are single points on those structures. The compound is taken to stay this crystal and to evaporate whole: melting, other crystal forms, the loss of a ligand and decomposition weren't calculated, so a value doesn't show that it can be sublimed. Every method shares rev-vdW-DF2's harmonic vibrations. The crystal has no thermal expansion or disorder, which overstates the entropy of sublimation and the pressure. The gas is ideal, with one conformer and any mirror image. Above its melting point the real pressure is the liquid's, which is lower. In a check against measurements, rev-vdW-DF2 met our marks for enthalpies and temperatures, but missed our mark for changes between like compounds. They're mostly halides, carbonyls, cyclopentadienyls and β-diketonates, with no amide or alkoxide. Some vibrations, single points and gases' shapes were redone after its first scores. On 69 measured crystals the enthalpy's mean error was 13% in rev-vdW-DF2, 13% in r²SCAN-D4, 19% in r²SCAN+rVV10 and 11% in PBE0-D4, with biases of +8%, +3%, +17% and +3%. Part of that is the measurements', as two of one compound differ by 13% on average, in the 39 that have several. In rev-vdW-DF2 the change between 92 like pairs was off by 14 kJ/mol (81% of its mean size), with the right sign in 40 of the 53 changes of 10 kJ/mol or more. On 29, the kelvins at which a measured pressure is reached were off by 8%, 12%, 8% and 12%, in that order of methods, and the pressures by a mean 1.0, 1.6, 1.0 and 1.7 powers of ten. For the 16 metal-organics, hypothetical packings included, log10 of the calculated pressure over the measured one averaged +1.2, +1.9, +0.1 and +2.4, and 9 M(acac)3's entropies of sublimation were 12 to 20% too high, which r²SCAN+rVV10's high enthalpies offset. Hypothetical packings were off by 24% in 25 enthalpies and 15% in 6 temperatures, in rev-vdW-DF2. The worst temperature, ZrBr4's, was off by -44%."], "members": [{"member": "Al(C7H9N)Cl3 in P-1, hypothetical, packed as its analogue in COD 7013238", "note": "Free Al(C7H9N)Cl3 has 1 mode under 15 cm⁻¹ in size. Unless it's only a group's turning, such a mode swings too far in the harmonic model, and each may overstate the pressure two to four times.", "rev-vdW-DF2": 422.0, "r²SCAN-D4": 389.0, "r²SCAN+rVV10": 425.0, "PBE0-D4": 399.0}, {"member": "Ga(C7H9N)Cl3 in P-1, COD 7013238", "note": "Free Ga(C7H9N)Cl3 has 1 mode under 15 cm⁻¹ in size. Unless it's only a group's turning, such a mode swings too far in the harmonic model, and each may overstate the pressure two to four times.", "rev-vdW-DF2": 416.0, "r²SCAN-D4": 397.0, "r²SCAN+rVV10": 427.0, "PBE0-D4": 416.0}], "agreement": {"margin": 5.0, "all methods": {"on_each_member's_sign": {"agree": 2, "disagree": 0}, "on_each_pair's_order": {"agree": 0, "disagree": 1}}, "r²SCAN-D4 against rev-vdW-DF2": {"on_each_member's_sign": {"agree": 2, "disagree": 0}, "on_each_pair's_order": {"agree": 0, "disagree": 1}, "mean_difference": -26.0, "mean_absolute_difference_as_percent_of_the_mean_size": 6.2, "mean_absolute_difference_in_changes_between_members_as_percent_of_their_mean_size": 233.3}, "r²SCAN+rVV10 against rev-vdW-DF2": {"on_each_member's_sign": {"agree": 2, "disagree": 0}, "on_each_pair's_order": {"agree": 0, "disagree": 0, "too_close_to_tell": 1}, "mean_difference": 7.0, "mean_absolute_difference_as_percent_of_the_mean_size": 1.7, "mean_absolute_difference_in_changes_between_members_as_percent_of_their_mean_size": 133.3}, "PBE0-D4 against rev-vdW-DF2": {"on_each_member's_sign": {"agree": 2, "disagree": 0}, "on_each_pair's_order": {"agree": 0, "disagree": 1}, "mean_difference": -11.5, "mean_absolute_difference_as_percent_of_the_mean_size": 2.7, "mean_absolute_difference_in_changes_between_members_as_percent_of_their_mean_size": 383.3}}}]}